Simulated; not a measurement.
{"formula": "C3H4N4O2", "space_group": "P2_1/c", "property": "spin–orbit splittings at the band edges", "method": {"name": "r²SCAN with spin–orbit coupling", "program": "dft", "known_error": "In our tests on 11 semiconductors with no atom heavier than tellurium, r²SCAN's split-off energies were typically 5% under the measured ones (in Carrier and Wei, arXiv:cond-mat/0403409), while its gaps are usually too narrow, and its spin splittings have had only one test against measurement (Sakano et al., arXiv:1205.3005)."}, "notes": ["The bands, and so the gap, were made self-consistent with spin–orbit coupling, with no atom moved.", "The crystal has an inversion, which with time reversal keeps every level twofold, so no band's spins are split.", "Coordinates of k are in the reciprocal axes of the conventional cell.", "The remaining notes are on the crystal's structure and ground state.", "In a crystal of molecules, the gap in r²SCAN+rVV10 was typically 35 to 45% narrower than by G₀W₀ in our tests."], "values": {"r²SCAN_gap_without_the_coupling_eV": 4.88, "r²SCAN_gap_with_the_coupling_eV": 4.88, "valence_top_at": "zone-boundary point k = (0.5, 0, 0)", "conduction_bottom_at": "Γ", "valence_spin_splitting_meV": 0, "valence_spin_splitting_coefficient_α_eV_Å": 0, "conduction_spin_splitting_meV": 0, "conduction_spin_splitting_coefficient_α_eV_Å": 0}, "structure": {"cell": {"a": 7.06, "b": 7.139, "c": 9.953, "beta": 102.38}, "sites": [["C", "4e", 0.0447, 0.1156, 0.1968], ["C", "4e", 0.1654, 0.0925, 0.3403], ["C", "4e", 0.3552, 0.1886, 0.3647], ["H", "4e", 0.0844, 0.1445, 0.4147], ["H", "4e", 0.1871, 0.5575, 0.8605], ["H", "4e", 0.2119, 0.5805, 0.4067], ["H", "4e", 0.4168, 0.2437, 0.1641], ["O", "4e", 0.0989, 0.1929, 0.1031], ["O", "4e", 0.1305, 0.5432, 0.3145], ["N", "4e", 0.3801, 0.6801, 0.5362], ["N", "4e", 0.3826, 0.6717, 0.6659], ["N", "4e", 0.4528, 0.2461, 0.2709], ["N", "4e", 0.4603, 0.2341, 0.4874]], "relaxed_in": "r²SCAN+rVV10", "starting_structure": "a measured one from the Crystallography Open Database"}, "ground_state": {"method": "r²SCAN+rVV10", "program": "dft", "energy_above_hull_meV_per_atom": 247, "magnetic_order": "none"}, "notes_on_the_results": {"notes": ["Without the coupling, neither edge is a threefold level that lies clear of the other bands, so no split-off energy is given.", "The remaining notes are on the crystal's structure and ground state.", "Its volume ends 5% smaller than in the measured structure from which it began. The calculation leaves out thermal and zero-point expansion."]}, "run_times": {"this_property": ["r²SCAN single point, 2 runs (52 atoms): 7 s (24 k-points) and 14 s (90 k-points) on 16 vCPUs (AMD EPYC).", "r²SCAN single point with band energies, 2 runs (52 atoms, 24 k-points): 14 s (bands at 22 k-points) and 17 s (bands at 56 k-points) on 16 vCPUs (AMD EPYC).", "r²SCAN+SOC single point with band energies (52 atoms, 24 k-points, with a search for the band edges over many further k-points): 18 s on 16 vCPUs (AMD EPYC).", "Together these used 19 vCPU-minutes."]}}